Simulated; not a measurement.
{"formula": "CaLu2S4", "space_group": "Pnma", "property": "refractive index and optical absorption", "method": {"name": "r²SCAN by independent particles, moved to HSE06's gap, without excitons, local fields, phonons or spin–orbit coupling", "program": "dft", "known_error": "In our tests on 54 crystals with direct gaps over 1.2 eV, it missed the refractive index measured below the gap by 3% on average, while Abbe numbers were about a quarter too high, and absorption near the edge was often only half the measured."}, "notes": ["The onsets share the error of HSE06's gap. In our tests on 150 semiconductors to which it gave 1 to 4 eV, HSE06 missed the measured gap by 0.3 eV on average, and was up to about 1 eV too narrow in ionic ones.", "The remaining notes are on the crystal's structure and ground state.", "The gap in r²SCAN is typically 20 to 30% too narrow, by our tests."], "caution": "The crystal's structure or ground state is in some doubt; see the notes after the results.", "structure": {"cell": {"a": 12.756, "b": 3.824, "c": 12.949}, "sites": [["Ca", "4c", 0.1309, 0.25, 0.0841], ["Lu", "4c", 0.3522, 0.25, 0.2983], ["Lu", "4c", 0.3934, 0.25, 0.9179], ["S", "4c", 0.0317, 0.25, 0.8815], ["S", "4c", 0.2414, 0.25, 0.4739], ["S", "4c", 0.2833, 0.25, 0.7393], ["S", "4c", 0.4661, 0.25, 0.1186]], "relaxed_in": "r²SCAN", "starting_structure": "a measured one from the Crystallography Open Database"}, "values": {"refractive_index_at_long_wavelengths": 2.38, "electronic_permittivity": 5.67, "refractive_index_at_589_nm": 2.5, "refractive_index_at_589_nm_by_polarisation": {"along a": 2.51, "along b": 2.55, "along c": 2.44}, "birefringence_at_long_wavelengths": 0.083, "birefringence_at_589_nm": 0.105, "abbe_number": null, "onset_of_direct_absorption_at_1_per_μm_eV": 3.29, "onset_above_band_gap_eV": 0.86, "onset_of_direct_absorption_at_10_per_μm_eV": 3.98, "direct_absorption_at_589_nm_per_μm": 0, "efficiency_of_an_ideal_solar_cell_0.5_μm_thick_by_direct_absorption_percent": 2.8}, "ground_state": {"method": "r²SCAN", "program": "dft", "energy_above_hull_meV_per_atom": 0, "magnetic_order": "none"}, "notes_on_the_results": {"notes": ["Every transition is moved up by 0.57 eV, which makes the least direct gap 2.43 eV, as in HSE06. That is also its band gap.", "The transition across r²SCAN's least direct gap, at Γ, is forbidden or nearly so: its Kane energy 2|p|²/m is under 0.01 eV. The first transition at that point whose mean Kane energy is 1 eV or more lies 1.26 eV higher.", "Direct absorption that is under 1 per μm, but can still matter in a thick piece, begins at the least direct gap of 2.43 eV.", "Some polarisation reaches 1 per μm at 3.18 eV, and at 3.44 eV all of them do, a spread of 0.26 eV. By axis, it is first reached at 3.18 eV along a, 3.25 eV along b and 3.44 eV along c.", "Up to 9 eV, the mean ε₂, smoothed by 0.1 eV, has peaks of 8.6 at 4.9 eV and 7.4 at 7.2 eV.", "The mean index rises by 0.1009 from 656 to 486 nm, for an Abbe number of 14.9, which doesn't count, since the crystal absorbs at or near those wavelengths.", "Sunlight (AM1.5G) offers 7.1 mA/cm² above the band gap of 2.43 eV, of which a film 500 nm thick on a mirror, with no reflection at its front, absorbs 1.4. With only the radiative loss of a perfect absorber with that gap, a film's efficiency would be 2.8%.", "The remaining notes are on the crystal's structure and ground state.", "Learned potentials relaxed some other structures of this formula and put them higher, and DFT didn't calculate them, so one may still be lower."]}, "run_times": {"this_property": ["HSE06 single point with band energies (28 atoms, 24 k-points, bands at 2 k-points): 33 s on 32 vCPUs (AMD EPYC).", "r²SCAN single point with independent-particle optics (28 atoms, 32 k-points, 346 bands, k·p interpolation between the k-points): 4.7 min on 4 vCPUs (AMD EPYC).", "r²SCAN single point with independent-particle optics (28 atoms, 32 k-points, 1 k-point for the optics, 107 empty bands): 1.7 min on 4 vCPUs (AMD EPYC).", "Together these used 43 vCPU-minutes."]}}